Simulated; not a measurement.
{"formula": "As2S3", "space_group": "R-3m", "property": "band gap under pressure", "method": {"name": "r²SCAN+rVV10, from cells of slightly less and more volume with the shape and atoms relaxed, at 0 K", "program": "dft", "known_error": "In our tests of r²SCAN on nine mostly stiff crystals without moments, the gap's dE/d ln V was on average 1.0 eV from the measured one and its dE/dP 7 meV per GPa, though a soft crystal's error per GPa can be many times that."}, "notes": ["Its molecules, chains or layers are only weakly bound to one another, so the modulus, and any slope per GPa, is rough."], "caution": "The crystal's structure or ground state is in some doubt; see the notes after the results.", "structure": {"cell": {"a": 3.609, "c": 27.071}, "sites": [["As", "6c", 0, 0, 0.3955], ["S", "3a", 0, 0, 0], ["S", "6c", 0, 0, 0.2211]], "relaxed_in": "r²SCAN+rVV10", "starting_structure": "a calculated one from the Open Quantum Materials Database"}, "values": {"gap_slope_with_pressure_meV_per_GPa": null, "gap_slope_with_log_volume_eV": null, "least_direct_gap_slope_with_log_volume_eV": 3.87, "hydrostatic_bulk_modulus_GPa": 34.6}, "measured": ["Measured on As2S3 (amorphous): bulk modulus 13 GPa.", "Measured on As2S3 (amorphous): bulk modulus 13 GPa (adiabatic).", "Measured on As2S3 (monoclinic alpha (orpiment), P21/c): bulk modulus 13.3 GPa (300 K, high-pressure powder XRD)."], "ground_state": {"method": "r²SCAN+rVV10", "program": "dft", "energy_above_hull_meV_per_atom": 100, "band_gap_eV": 0.94, "magnetic_order": "none"}, "notes_on_the_results": {"notes": ["With 2% less and more volume (steps of 0.02 in ln V), and the shape and atoms relaxed, the pressure changes by +0.77 and −0.61 GPa, which is a bulk modulus of 34.6 GPa. Each 1% of volume changes a by 0.13% and c by 0.75%.", "The r²SCAN+rVV10 gap changes by −34 meV when squeezed and by +20 meV when stretched. Those make no single slope, as the top of the valence bands moves to another k-point when squeezed. The squeezed side alone gives a dE/d ln V of 1.72 eV and the stretched side 1.02, and neither counts as a result.", "The least direct gap changes by −81 meV when squeezed and by +74 meV when stretched, so its dE/d ln V is 3.87 eV and its dE/dP is −111.9 meV per GPa.", "The remaining notes are on the crystal's structure and ground state.", "The crystal lies 100 meV per atom above another structure of this formula, a measured one (COD 9008211) in space group P2_1/c.", "At its size, the gap in r²SCAN+rVV10 is typically 20 to 40% too narrow, by our tests, and can be under half the real one."]}, "run_times": {"this_property": ["r²SCAN+rVV10 relaxation in a fixed cell, 5 runs (5 atoms, 432 k-points): from 9 s (1 step) to 23 s (4 steps) on 4 vCPUs (Intel Xeon), summing to 79 s.", "r²SCAN+rVV10 single point with band energies, 3 runs (5 atoms, 338 k-points): from 8 s (bands at 39 k-points) to 8 s (bands at 40 k-points) on 4 vCPUs (Intel Xeon), summing to 24 s.", "Together these used 6.9 vCPU-minutes."]}}